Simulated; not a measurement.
{"series": "Al through sheets with O in place of one chalcogen of the upper face", "what_changes": "the sheet", "about": "These values are gathered from the members' own records, and the series may have further members that aren't given here. A pair of members is compared in the methods that have both. The methods disagree on it if two put it in opposite orders, each by more than any stated margin, and it's otherwise too close to tell if one is within that margin. Signs are counted likewise. A percentage is null where the mean size is within the margin. Agreement between methods doesn't show that they're right.", "quantities": [{"quantity": "the barrier for one neutral atom to pass through, from where it lands on the upper face (0 where it falls into the opening; a low one can hide a deep trap, as it leaves out the energy to get away), in eV", "methods_and_checks": ["Plane-wave PAW DFT in our DFT code, on a neutral, free-standing sheet. r²SCAN+rVV10 (in TaS₂ and NbS₂, rev-vdW-DF2) relaxed the minima and paths, which the learned potential PET-MAD-S 1.6 proposed, and the other functionals are single points at its structures. The barriers are unchecked, as we found no measured one for a metal's passage through a known opening. Against related measurements, mostly on supported sheets or bulk crystals, r²SCAN+rVV10 missed two of our marks. Taking a top under the free atom's energy plus 0.3 eV as passable, it gave 4 of 5 reported outcomes (3 of them inferred with DFT's help), but not the only one that was blocked, Au at bilayer silica. For K on graphene it gave a binding 46% (0.46 eV) stronger, and a height just over 7% lower, than those on graphite, against marks of 25% and 7%. It met our marks on 6 bond lengths in graphene's holes (1.2% off on average; 4 are EXAFS fits of N-doped carbon powders) and on adatoms' sites and magnetism (5 of 6 right, but not Co's site). The search can miss a lower path or minimum. A second one, with other random starts and twice the effort, moved 5 of 58 random cases' barriers by over 0.1 eV: one down by 0.4 eV (53%), and four up by 8 to 14%. Another learned potential led DFT to a barrier over 0.1 eV lower in 2 of 27 (by 4 to 5%), and to such a deeper minimum in 1 of 28 (by 7% of its binding). Cells about twice as large moved 10 barriers by 0.05 eV on average (1.5% of their mean, but 45% of the smallest), and their binding energies by up to 7%, though the cases that depend most on the k-mesh weren't among them. In 4 cases VASP, on the same structures, differed by up to 0.02 eV in the barrier (at most 8%) and up to 0.13 eV in the binding energy (29% of that one)."], "members": [{"member": "monolayer 1H-MoSe₂", "r²SCAN+rVV10": 2.88, "HSE06+rVV10": 2.66, "rev-vdW-DF2": 3.1, "RPBE": 2.91}, {"member": "monolayer 1H-MoS₂", "r²SCAN+rVV10": 4.03, "HSE06+rVV10": 3.9, "rev-vdW-DF2": 4.34, "RPBE": 4.07}, {"member": "monolayer 1H-MoTe₂", "r²SCAN+rVV10": 2.4, "HSE06+rVV10": 2.58, "rev-vdW-DF2": 2.59, "RPBE": 2.27}, {"member": "monolayer 1H-TaS₂", "rev-vdW-DF2": 2.91, "r²SCAN+rVV10": 2.86, "RPBE": 2.68}, {"member": "monolayer 1H-WSe₂", "r²SCAN+rVV10": 3.08, "HSE06+rVV10": 3.05, "rev-vdW-DF2": 3.34, "RPBE": 3.16}, {"member": "monolayer 1H-WS₂", "r²SCAN+rVV10": 4.77, "HSE06+rVV10": 4.8, "rev-vdW-DF2": 4.96, "RPBE": 4.77}], "agreement": {"margin": 0.1, "all methods": {"on_each_member's_sign": {"agree": 6, "disagree": 0}, "on_each_pair's_order": {"agree": 13, "disagree": 0, "too_close_to_tell": 2}}, "rev-vdW-DF2 against r²SCAN+rVV10": {"on_each_member's_sign": {"agree": 6, "disagree": 0}, "on_each_pair's_order": {"agree": 14, "disagree": 0, "too_close_to_tell": 1}, "mean_difference": 0.203, "mean_absolute_difference_as_percent_of_the_mean_size": 6.1, "mean_absolute_difference_in_changes_between_members_as_percent_of_their_mean_size": 9.9}, "RPBE against r²SCAN+rVV10": {"on_each_member's_sign": {"agree": 6, "disagree": 0}, "on_each_pair's_order": {"agree": 14, "disagree": 0, "too_close_to_tell": 1}, "mean_difference": -0.0267, "mean_absolute_difference_as_percent_of_the_mean_size": 2.3, "mean_absolute_difference_in_changes_between_members_as_percent_of_their_mean_size": 11.8}, "HSE06+rVV10 against r²SCAN+rVV10": {"on_each_member's_sign": {"agree": 5, "disagree": 0}, "on_each_pair's_order": {"agree": 9, "disagree": 0, "too_close_to_tell": 1}, "mean_difference": -0.034, "mean_absolute_difference_as_percent_of_the_mean_size": 3.4, "mean_absolute_difference_in_changes_between_members_as_percent_of_their_mean_size": 16.3}}}, {"quantity": "the atom's binding energy in the deepest minimum that was found at the opening with the sheet's atoms in their places, from the free atom (positive where it binds), in eV", "methods_and_checks": ["Plane-wave PAW DFT in our DFT code, on a neutral, free-standing sheet. r²SCAN+rVV10 (in TaS₂ and NbS₂, rev-vdW-DF2) relaxed the minima and paths, which the learned potential PET-MAD-S 1.6 proposed, and the other functionals are single points at its structures. The barriers are unchecked, as we found no measured one for a metal's passage through a known opening. Against related measurements, mostly on supported sheets or bulk crystals, r²SCAN+rVV10 missed two of our marks. Taking a top under the free atom's energy plus 0.3 eV as passable, it gave 4 of 5 reported outcomes (3 of them inferred with DFT's help), but not the only one that was blocked, Au at bilayer silica. For K on graphene it gave a binding 46% (0.46 eV) stronger, and a height just over 7% lower, than those on graphite, against marks of 25% and 7%. It met our marks on 6 bond lengths in graphene's holes (1.2% off on average; 4 are EXAFS fits of N-doped carbon powders) and on adatoms' sites and magnetism (5 of 6 right, but not Co's site). The search can miss a lower path or minimum. A second one, with other random starts and twice the effort, moved 5 of 58 random cases' barriers by over 0.1 eV: one down by 0.4 eV (53%), and four up by 8 to 14%. Another learned potential led DFT to a barrier over 0.1 eV lower in 2 of 27 (by 4 to 5%), and to such a deeper minimum in 1 of 28 (by 7% of its binding). Cells about twice as large moved 10 barriers by 0.05 eV on average (1.5% of their mean, but 45% of the smallest), and their binding energies by up to 7%, though the cases that depend most on the k-mesh weren't among them. In 4 cases VASP, on the same structures, differed by up to 0.02 eV in the barrier (at most 8%) and up to 0.13 eV in the binding energy (29% of that one)."], "members": [{"member": "monolayer 1H-MoSe₂", "r²SCAN+rVV10": 2.36, "HSE06+rVV10": 2.54, "rev-vdW-DF2": 2.2, "RPBE": 1.55}, {"member": "monolayer 1H-MoS₂", "r²SCAN+rVV10": 2.34, "HSE06+rVV10": 2.47, "rev-vdW-DF2": 2.21, "RPBE": 1.55}, {"member": "monolayer 1H-MoTe₂", "r²SCAN+rVV10": 2.71, "HSE06+rVV10": 3.04, "rev-vdW-DF2": 2.51, "RPBE": 1.89}, {"member": "monolayer 1H-TaS₂", "rev-vdW-DF2": 3.66, "r²SCAN+rVV10": 3.64, "RPBE": 3.05}, {"member": "monolayer 1H-WSe₂", "r²SCAN+rVV10": 1.8, "HSE06+rVV10": 1.9, "rev-vdW-DF2": 1.69, "RPBE": 1.0}, {"member": "monolayer 1H-WS₂", "r²SCAN+rVV10": 1.74, "HSE06+rVV10": 1.82, "rev-vdW-DF2": 1.65, "RPBE": 0.96}], "agreement": {"margin": 0.1, "all methods": {"on_each_member's_sign": {"agree": 6, "disagree": 0}, "on_each_pair's_order": {"agree": 13, "disagree": 0, "too_close_to_tell": 2}}, "rev-vdW-DF2 against r²SCAN+rVV10": {"on_each_member's_sign": {"agree": 6, "disagree": 0}, "on_each_pair's_order": {"agree": 13, "disagree": 0, "too_close_to_tell": 2}, "mean_difference": -0.112, "mean_absolute_difference_as_percent_of_the_mean_size": 4.9, "mean_absolute_difference_in_changes_between_members_as_percent_of_their_mean_size": 10.9}, "RPBE against r²SCAN+rVV10": {"on_each_member's_sign": {"agree": 6, "disagree": 0}, "on_each_pair's_order": {"agree": 13, "disagree": 0, "too_close_to_tell": 2}, "mean_difference": -0.765, "mean_absolute_difference_as_percent_of_the_mean_size": 31.5, "mean_absolute_difference_in_changes_between_members_as_percent_of_their_mean_size": 10.2}, "HSE06+rVV10 against r²SCAN+rVV10": {"on_each_member's_sign": {"agree": 5, "disagree": 0}, "on_each_pair's_order": {"agree": 8, "disagree": 0, "too_close_to_tell": 2}, "mean_difference": 0.164, "mean_absolute_difference_as_percent_of_the_mean_size": 7.5, "mean_absolute_difference_in_changes_between_members_as_percent_of_their_mean_size": 23.2}}}]}